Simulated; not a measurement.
{"formula": "PtSnF6", "space_group": "C2/m", "property": "one free layer's structure and bands, and the energy to peel it off the crystal", "method": {"name": "r²SCAN+rVV10, with HSE06 for the gap that is marked so", "program": "dft", "known_error": "In our tests its exfoliation energies lay within the wide scatter of measurements for three crystals and 35% under the one measurement for a fourth, the gaps of 11 monolayers were on average a fifth narrower than tunnelling spectra give on a substrate (which itself narrows them), and the ionisation energies of three dichalcogenides were within 0.15 eV of the usual values on a substrate, so that with the narrow gaps their affinities came out 0.4 to 0.6 eV too large, while wide-gap BN's ionisation energy was 1.5 eV too small. Those tests were all without HSE06."}, "notes": ["Energies are for each Å² that the layer has in the crystal.", "The layer's other figures leave out spin–orbit coupling.", "The shortest contact between the crystal's layers is F–F.", "The layer was relaxed with about 14 Å of vacuum between its images, keeping its symmetry, and wasn't tested for distortions or unstable vibrations. Its cell is converged to about 0.3% by its stress, with any steps made between relaxations in fixed cells.", "The space group and the ground state are the bulk crystal's, as are the sizes of the errors in the later notes, though their warnings about the method hold for the layer too.", "The remaining notes are on the crystal's structure and ground state.", "In our tests on compounds of Rh, Ir, Pd, Pt or Au with oxygen or a halogen, the gap in r²SCAN+rVV10 was typically 30 to 50% narrower than HSE06's, which may itself be too wide.", "With spin–orbit coupling a gap in r²SCAN+rVV10 is usually too narrow, so it needn't be nearer the real one than the gap without."], "caution": "Some of these results are doubtful; see the notes after them.", "values": {"exfoliation_energy_meV_per_Å2": 16.7, "exfoliation_energy_meV_per_atom": 56, "layer_band_gap_eV": 2.26, "layer_gap_is_direct": true, "layer_valence_top_at": "S", "layer_conduction_bottom_at": "S", "layer_band_gap_hse06_eV": 3.76, "layer_band_gap_with_spin_orbit_eV": 1.99, "layer_ionisation_energy_eV": 7.96, "layer_electron_affinity_eV": 5.7, "layer_magnetic_order": "none", "layer_thickness_between_outermost_nuclei_Å": 3.0, "layer_strain_when_freed_percent": {"least": -3.6, "greatest": -0.1}, "layer_spacing_in_the_crystal_Å": 4.21, "shortest_contact_between_layers_Å": 2.76}, "structure": {"free_layer": {"layer_group_in_its_standard_setting": "p2/m11", "cell": {"a": 4.639, "b": 5.588, "gamma": 90.0}, "columns": ["element", "x", "y", "height_Å"], "atoms": [["Pt", 0.0, 0.0, 0.0], ["Sn", 0.5, 0.5, 0.0], ["F", 0.7464, 0.5, -1.502], ["F", 0.2566, 0.2393, -0.871], ["F", 0.2566, 0.7607, -0.871], ["F", 0.7434, 0.2393, 0.871], ["F", 0.7434, 0.7607, 0.871], ["F", 0.2536, 0.5, 1.502]], "relaxed_in": "r²SCAN+rVV10"}, "bulk_crystal": {"cell": {"a": 8.936, "b": 5.595, "c": 4.811, "beta": 109.67}, "sites": [["Pt", "2a", 0, 0, 0], ["Sn", "2d", 0, 0.5, 0.5], ["F", "4i", 0.3107, 0, 0.595], ["F", "8j", 0.0948, 0.2462, 0.8111]], "relaxed_in": "r²SCAN+rVV10", "starting_structure": "a calculated one from the Alexandria database"}}, "ground_state": {"method": "r²SCAN+rVV10", "program": "dft", "energy_above_hull_meV_per_atom": 91, "magnetic_order": "none"}, "notes_on_the_results": {"notes": ["Where the edges lie is less sure than the gap, since other valleys may come close.", "In HSE06, by the DFT code, at the same positions and without spin–orbit coupling, the layer's gap is 3.76 eV, direct or nearly so. The crystal's gap in HSE06 is 3.46 eV.", "In the DFT code's r²SCAN+rVV10, the layer's gap is 1.99 eV with spin–orbit coupling and 2.26 eV without.", "The remaining notes are on the crystal's structure and ground state.", "The crystal's relaxation moved far from the starting structure.", "The crystal's relaxation began in space group P-1 with 8 atoms in the primitive cell, and ended within 0.03 Å of the higher symmetry of space group C2/m."]}, "run_times": {"this_property": ["r²SCAN+rVV10 single point, 12 runs (8 atoms): from 8 s to 13 s (both of those: 140 k-points) on 4 vCPUs (AMD EPYC), summing to 2.2 min.", "r²SCAN+rVV10 relaxation in a fixed cell, 5 runs (8 atoms, 20 k-points, cell with vacuum): from 13 s (5 steps) to 21 s (6 steps) on 4 vCPUs (AMD EPYC), summing to 82 s.", "r²SCAN+rVV10 single point with band energies, 6 runs (8 atoms, 20 k-points, cell with vacuum): from 7 s (bands at 51 k-points) to 9 s (bands at 37 k-points) on 16 vCPUs (AMD EPYC), summing to 46 s.", "HSE06 single point with band energies, 2 runs (8 atoms): 9 s (80 k-points, bands at 3 k-points) and 10 s (24 k-points, bands at 1 k-point, cell with vacuum) on 16 vCPUs (AMD EPYC).", "r²SCAN+rVV10+SOC single point with band energies, 2 runs (8 atoms, 16 k-points, cell with vacuum): 9 s (bands at 11 k-points) and 10 s (with a search for the band edges over many further k-points) on 16 vCPUs (AMD EPYC).", "Together these used 37 vCPU-minutes."]}}